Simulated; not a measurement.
{"material": "amorphous Ta₈₁Hf₁₃Ge₆ oxide", "family": "optical oxide films and glasses", "design": {"base": "Ta", "second": "Hf", "second_percent": 13, "third": "Ge", "third_percent": 6, "fourth": null, "fourth_percent": 0}, "nominal_atomic_percent": {"Ge": 1.76, "Hf": 3.82, "O": 70.63, "Ta": 23.79}, "method": "One cell of this glass, which learned potentials quenched from the melt and DFT then relaxed. One cell's values scatter about the glass's. Springs kept the hot anions from pairing. So fast a quench leaves more disorder than a real glass has, and the composition may really crystallise or unmix. VASP then calculated the cells in r²SCAN+rVV10 at one k-point, without spin. A cell counts as relaxed if no force is over 0.15 eV/Å. A learned potential proposes how the ions follow a strain or a field, and directions in which it slides are pinned. That can leave one cell's modulus a fifth too high. The moduli are Voigt's averages, an upper bound. Neighbours are counted within 1.32 times the cation's usual distance to its three nearest anions, and their means are over the cations. The mean bond length averages each kind of bond's median. The formation energy is from the elements' crystals and molecules, whose runs had their own cutoff and k-meshes, with no correction. The electrons' responses are plain r²SCAN's. The spectrum is of independent electrons on a finer mesh, with the empty bands raised by HSE06's shift. Tauc's line is fitted where α is 30,000 to 200,000 per cm, and no gap is given where it ends well below the cells' lowest transitions. The index is at 633 nm, from ε∞ in a finite field, with that spectrum's dispersion.", "check_against_measurements": {"summary": "Against measurements on dense films and bulk glasses of oxides and oxynitrides, this method's mean error, and its root-mean-square error in a change, were: density 1% low and 5% (45 cases); Young's modulus 18% low and 21% (29 cases); index 1% high and 3% (34 cases); dielectric constant κ 3% low and 37% (76 cases); Tauc gap 13% low and 23% (31 cases, and 1 with no value). Over amorphous materials of all sorts, they were 1% high and 2% for 50 bond lengths, and 1% high and 13% for 53 coordination numbers. No formation energy or thermal conductivity was compared.", "properties": {"density": {"bar": "met", "least_change_taken_as_resolved": "12%"}, "Young's modulus": {"bar": "missed, with an error in a change of 21% (23% among films), against a bar of 11% and 64% for predicting no change", "least_change_taken_as_resolved": "26%"}, "refractive index": {"bar": "missed, with an error in a change of 4.1% among films, against a bar of 3.5% and 19% for predicting no change", "least_change_taken_as_resolved": "7%"}, "dielectric constant κ": {"bar": "missed, with an error in a change of 37% (45% among films), against a bar of 15% and 90% for predicting no change", "least_change_taken_as_resolved": "57%"}, "Tauc gap": {"bar": "missed, with an error in a change of 23%, against a bar of 9% and 39% for predicting no change", "least_change_taken_as_resolved": "26%"}, "mean bond length": {"bar": "missed, with an error in a change of 2.7% among films, against a bar of 2% and 22% for predicting no change", "least_change_taken_as_resolved": "4%"}, "mean coordination number": {"bar": "missed, with an error in a change of 13% (15% among films), against a bar of 10% and 69% for predicting no change", "least_change_taken_as_resolved": "17%"}}}, "atoms_in_the_cell": {"Ge": 2, "Hf": 4, "O": 72, "Ta": 24}, "density_g_per_cm3": 7.79, "youngs_modulus_gpa": 110.113, "mean_coordination": 5.867, "mean_bond_length_angstrom": 1.984, "formation_energy_ev_per_atom": -3.014, "bulk_modulus_gpa": 85.923, "shear_modulus_gpa": 42.798, "failures": [], "structure_from_the_learned_potential": {"cubic_cell_side_angstrom": 11.25, "positions_angstrom": {"Ge": [[7.332, 1.177, 8.881], [9.575, 1.936, 10.757]], "Hf": [[9.725, 0.995, 3.064], [3.05, 1.952, 7.553], [1.368, 7.005, 7.945], [0.165, 8.878, 2.666]], "O": [[2.394, 7.42, 9.601], [5.416, 0.773, 4.489], [2.738, 1.785, 0.418], [4.862, 3.557, 3.584], [8.132, 0.181, 2.101], [2.576, 1.486, 5.466], [0.965, 3.26, 1.216], [2.208, 9.95, 5.342], [6.091, 7.582, 10.453], [4.511, 2.814, 6.237], [3.905, 0.044, 7.311], [9.453, 9.22, 8.425], [1.824, 2.963, 9.186], [3.6, 6.513, 4.001], [1.756, 3.455, 6.742], [6.796, 10.444, 6.912], [10.539, 7.562, 10.092], [3.775, 4.34, 11.071], [3.226, 8.943, 0.502], [1.256, 0.969, 7.699], [11.212, 0.84, 1.583], [10.499, 2.92, 9.633], [8.706, 6.224, 5.965], [3.992, 9.071, 3.363], [2.226, 3.065, 3.452], [9.441, 2.561, 1.167], [0.754, 5.173, 8.314], [6.605, 2.343, 7.858], [10.85, 7.348, 7.152], [5.864, 5.047, 8.106], [8.953, 5.377, 3.738], [4.677, 9.232, 9.166], [8.737, 0.494, 4.968], [9.808, 4.487, 7.345], [10.679, 2.605, 6.184], [1.652, 10.177, 2.168], [7.431, 9.076, 3.877], [1.082, 5.209, 10.842], [1.652, 9.27, 8.031], [0.401, 1.44, 3.896], [9.622, 5.389, 0.973], [5.533, 5.191, 5.551], [4.463, 8.73, 6.092], [6.633, 4.927, 10.593], [8.697, 0.599, 7.945], [10.697, 10.459, 6.375], [9.467, 7.826, 3.039], [6.023, 0.168, 9.632], [5.018, 5.573, 1.781], [0.615, 7.372, 1.397], [7.107, 4.013, 1.946], [10.086, 10.244, 3.294], [3.319, 0.787, 2.733], [0.08, 4.535, 4.705], [7.91, 9.765, 10.274], [6.653, 6.622, 3.697], [6.946, 7.709, 7.827], [7.709, 3.591, 5.722], [10.023, 0.265, 10.455], [9.345, 2.953, 3.715], [5.375, 2.313, 0.527], [3.065, 11.114, 9.979], [1.215, 8.013, 4.058], [8.672, 8.674, 5.946], [4.274, 2.201, 9.176], [8.596, 6.232, 8.994], [4.964, 10.76, 0.648], [6.8, 9.039, 1.251], [2.475, 7.017, 6.37], [0.696, 9.675, 10.468], [7.908, 2.033, 10.286], [9.712, 9.174, 0.879]], "Ta": [[8.24, 7.347, 4.377], [5.079, 9.87, 7.384], [1.512, 1.673, 2.128], [11.023, 6.372, 0.157], [8.879, 4.146, 2.239], [6.097, 3.781, 6.711], [1.231, 10.59, 6.775], [9.063, 7.527, 7.569], [4.122, 1.914, 4.293], [5.577, 4.214, 0.631], [2.106, 3.576, 10.924], [5.096, 5.486, 3.724], [1.064, 2.933, 4.996], [3.524, 10.148, 2.007], [6.741, 6.365, 9.148], [0.08, 3.48, 7.971], [8.287, 9.599, 2.304], [2.484, 9.263, 10.046], [2.917, 8.112, 4.902], [4.419, 1.086, 10.636], [9.477, 4.281, 5.466], [9.996, 9.642, 10.298], [8.72, 10.678, 6.411], [6.181, 9.47, 10.751]]}}, "structure_relaxed_by_dft": {"cubic_cell_side_angstrom": 11.064, "positions_angstrom": {"Ge": [[7.25, 0.616, 8.601], [9.144, 1.897, 10.576]], "Hf": [[9.601, 0.968, 2.854], [2.785, 2.092, 7.704], [1.306, 6.876, 7.804], [0.342, 8.471, 2.58]], "O": [[2.361, 7.291, 9.489], [4.906, 0.146, 5.227], [2.763, 2.21, 0.479], [5.174, 2.884, 3.957], [8.008, 0.053, 1.953], [2.208, 1.289, 5.531], [1.02, 3.621, 1.479], [2.325, 9.704, 5.226], [5.932, 7.591, 9.857], [4.249, 2.506, 6.318], [3.373, 0.13, 7.423], [9.319, 9.194, 8.098], [1.657, 3.196, 9.171], [3.985, 6.411, 4.02], [1.713, 3.549, 6.698], [6.813, 10.325, 7.128], [10.665, 7.5, 9.202], [3.629, 4.754, 10.772], [3.817, 8.802, 0.197], [0.911, 1.207, 7.752], [0.189, 0.98, 1.444], [10.215, 2.907, 9.658], [8.967, 6.051, 5.92], [4.098, 8.929, 3.228], [2.534, 3.024, 3.689], [9.033, 2.459, 1.201], [0.265, 5.128, 7.932], [6.534, 1.872, 7.483], [10.904, 7.507, 6.634], [6.04, 4.653, 8.215], [8.845, 5.323, 3.663], [4.404, 9.23, 8.711], [8.712, 0.34, 4.705], [9.148, 3.94, 7.363], [10.488, 2.575, 6.013], [1.762, 9.666, 1.812], [7.357, 8.82, 3.627], [0.6, 5.252, 10.498], [1.725, 9.213, 7.845], [0.364, 1.729, 3.717], [9.245, 5.307, 0.904], [4.86, 4.811, 5.764], [4.664, 8.581, 5.954], [6.569, 5.189, 10.856], [8.85, 0.652, 7.719], [10.747, 10.39, 6.088], [9.407, 7.649, 2.891], [5.561, 0.213, 9.349], [4.268, 4.779, 2.268], [0.408, 7.215, 1.072], [6.704, 4.337, 2.298], [10.106, 10.022, 2.756], [3.244, 0.704, 2.746], [11.062, 4.59, 4.653], [7.565, 10.052, 9.74], [6.608, 6.347, 4.155], [7.311, 7.114, 7.567], [7.284, 3.796, 5.454], [9.79, 0.272, 10.48], [9.044, 2.89, 3.666], [5.367, 2.485, 0.619], [2.949, 0.015, 10.238], [1.428, 7.637, 3.933], [8.637, 8.503, 5.829], [4.19, 2.442, 9.108], [8.732, 6.192, 9.398], [5.085, 10.84, 0.737], [6.765, 8.816, 0.919], [2.623, 6.864, 6.361], [0.74, 9.577, 10.186], [7.558, 1.825, 9.919], [9.354, 8.512, 0.288]], "Ta": [[8.259, 7.195, 4.376], [4.93, 10.096, 6.9], [1.606, 1.9, 2.115], [10.327, 6.474, 10.893], [8.546, 4.136, 2.226], [5.933, 3.471, 6.757], [1.482, 10.659, 6.575], [9.294, 7.29, 7.569], [3.968, 1.591, 4.51], [5.223, 4.312, 0.743], [1.945, 3.939, 10.857], [5.261, 4.996, 3.958], [1.073, 3.11, 4.951], [3.593, 9.929, 1.838], [6.832, 6.143, 9.127], [10.927, 3.276, 7.907], [8.239, 9.278, 2.057], [2.625, 9.133, 9.667], [3.103, 7.839, 4.828], [4.353, 1.242, 10.533], [9.22, 4.106, 5.421], [9.962, 9.591, 9.898], [8.854, 10.462, 6.266], [5.861, 9.445, 10.421]]}}, "run_times": ["melt and quench on the learned potential PET-MAD-S 1.6 (with VASP's single points, to correct its pressure), 6 runs (99 to 102 atoms): 5,932 to 11,822 s each on 4 vCPUs (AMD EPYC).", "r²SCAN+rVV10 relaxation in VASP, 6 runs (99 to 102 atoms): 1,442 to 4,639 s each on 16 vCPUs (AMD EPYC, Intel Xeon).", "r²SCAN response to a field in VASP, 4 runs (99 to 102 atoms): 1,352 to 2,420 s each on 16 vCPUs (AMD EPYC, Intel Xeon).", "r²SCAN+rVV10 force constants in VASP, 4 runs (99 to 102 atoms): 958 to 1,081 s each on 16 vCPUs (AMD EPYC, Intel Xeon).", "r²SCAN+rVV10 elastic constants in VASP, 6 runs (99 to 102 atoms): 1,485 to 2,309 s each on 16 vCPUs (AMD EPYC, Intel Xeon).", "HSE06 levels in VASP, 4 runs (99 to 102 atoms): 262 to 393 s each on 16 vCPUs (AMD EPYC, Intel Xeon).", "r²SCAN optical spectrum in VASP, 4 runs (99 to 102 atoms): 606 to 2,046 s each on 16 vCPUs (AMD EPYC, Intel Xeon)."]}